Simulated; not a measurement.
{"formula": "NdMoO4Br", "space_group": "P-1", "property": "band gap under pressure", "method": {"name": "r²SCAN, from cells of slightly less and more volume with the shape and atoms relaxed, at 0 K", "program": "our DFT code", "known_error": "In our tests of r²SCAN on nine mostly stiff crystals without moments, the gap's dE/d ln V was on average 1.0 eV from the measured one and its dE/dP 7 meV per GPa, though a soft crystal's error per GPa can be many times that; none of those tests used our PAW files with 4f in the core."}, "notes": ["The remaining notes are on the crystal's structure and ground state.", "Nd is calculated as trivalent, with its 4f electrons held in the core, so their moment and levels are left out. Its PAW file is pslibrary's, regenerated with an added f projector that was set by agreement with VASP.", "The gap in r²SCAN is usually too narrow, but the 4f levels that are left out, above all Pr's and Tb's, can really lie inside a wide gap, and make the real one narrower still."], "caution": "Some of these results are doubtful; see the notes after them.", "structure": {"cell": {"a": 6.975, "b": 7.435, "c": 11.295, "alpha": 106.49, "beta": 106.85, "gamma": 92.25}, "sites": [["Nd", "2i", 0.1032, 0.3577, 0.2319], ["Nd", "2i", 0.1428, 0.1256, 0.731], ["Mo", "2i", 0.2343, 0.8191, 0.1341], ["Mo", "2i", 0.2745, 0.5895, 0.6314], ["O", "2i", 0.109, 0.021, 0.1794], ["O", "2i", 0.1246, 0.6628, 0.1994], ["O", "2i", 0.1635, 0.7932, 0.6972], ["O", "2i", 0.1761, 0.7326, 0.9652], ["O", "2i", 0.1815, 0.509, 0.4612], ["O", "2i", 0.19, 0.4295, 0.7025], ["O", "2i", 0.4629, 0.3683, 0.3218], ["O", "2i", 0.4957, 0.8685, 0.2066], ["Br", "2i", 0.2449, 0.0338, 0.4827], ["Br", "2i", 0.3056, 0.288, 0.0196]], "relaxed_in": "r²SCAN", "starting_structure": "a calculated one from the Materials Project"}, "values": {"gap_slope_with_pressure_meV_per_GPa": null, "gap_slope_with_log_volume_eV": null, "least_direct_gap_slope_with_log_volume_eV": null, "hydrostatic_bulk_modulus_GPa": null}, "ground_state": {"method": "r²SCAN", "program": "our DFT code", "energy_above_hull_meV_per_atom": 0, "band_gap_eV": 2.33, "magnetic_order_without_4f_moments": "none"}, "notes_on_the_results": {"notes": ["Under pressure the structure rearranges, with atoms moving by up to 0.15 Å, so the numbers that follow may be far off, and don't count as results. With 2% less and more volume (steps of 0.02 in ln V), and the shape and atoms relaxed, the pressure changes by +1.03 and −0.99 GPa, which is a bulk modulus of 50.4 GPa. Each 1% of volume changes a by 0.29%, b by 0.28% and c by 0.71%, and the angles too. The r²SCAN gap changes by +102 meV when squeezed and by −106 meV when stretched, so dE/d ln V is −5.20 eV and dE/dP is 103.2 meV per GPa. The least direct gap changes by +82 meV when squeezed and by −90 meV when stretched, so its dE/d ln V is −4.29 eV and its dE/dP is 85.1 meV per GPa."]}, "run_times": {"this_property": ["Our DFT code, r²SCAN relaxation in a fixed cell, 9 runs (28 atoms, 96 k-points): from 51 s (4 steps) to 2.1 min (7 steps) on 16 vCPUs (AMD EPYC), summing to 14 min.", "Our DFT code, r²SCAN single point with band energies, 3 runs (28 atoms, bands at 54 k-points): from 20 s (20 k-points) to 21 s (24 k-points) on 16 vCPUs (AMD EPYC), summing to 61 s.", "Together these used 3.9 vCPU-hours."]}}